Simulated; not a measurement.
{"material": "amorphous Zr₆₁Al₃₉ oxynitride with 44% N", "nominal_atomic_percent": {"Al": 15.73, "N": 26.25, "O": 33.41, "Zr": 24.6}, "how_its_cells_were_made": "The learned potential PET-MAD-S 1.6 cooled 6 melts of about 99 atoms (starting temperature 3500 to 4200 K) at 77 to 260 K/ps, with its pressure corrected to DFT's, to 45% of their starting temperature, and then to 300 K in a few ps. VASP, in r²SCAN+rVV10 without spin, then relaxed each glass's atoms and volume at 0 K. Springs kept the hot anions from pairing. So fast a quench leaves more disorder than a real glass has, and the composition may really crystallise or unmix.", "cell": "Number 6 of 6. One cell's values scatter about the glass's.", "atoms_in_the_cell": {"Al": 16, "N": 26, "O": 33, "Zr": 24}, "structure": {"method": "A learned potential's quench, last relaxed in r²SCAN+rVV10 by our DFT code.", "cubic_cell_side_angstrom": 10.835, "positions_angstrom": {"Al": [[10.44, 9.02, 5.97], [5.43, 4.38, 7.9], [10.69, 5.85, 5.96], [0.87, 7.37, 3.46], [10.04, 4.55, 8.72], [2.41, 2.78, 10.35], [8.37, 1.97, 8.34], [2.22, 0.5, 8.13], [2.17, 10.1, 2.56], [9.06, 7.04, 3.69], [10.61, 4.39, 3.05], [4.56, 9.98, 0.33], [2.28, 7.87, 6.89], [3.91, 7.97, 4.35], [5.44, 5.13, 2.59], [6.4, 7.11, 4.25]], "N": [[5.16, 0.67, 10.36], [6.09, 3.19, 6.68], [6.45, 4.06, 1.39], [10.45, 6.21, 2.65], [1.57, 6.22, 6.41], [9.59, 3.3, 1.99], [3.94, 5.3, 7.46], [5.51, 3.41, 9.54], [3.89, 0.02, 7.26], [6.11, 9.58, 1.2], [6.94, 0.7, 8.28], [9.38, 5.54, 7.24], [6.77, 5.66, 8.04], [8.18, 0.68, 3.16], [8.63, 8.4, 2.47], [6.43, 0.36, 5.26], [1.19, 1.03, 6.71], [9.54, 8.67, 7.53], [2.14, 3.6, 5.07], [9.76, 10.29, 4.91], [1.64, 0.83, 3.39], [5.54, 1.53, 2.67], [0.7, 3.85, 7.91], [2.58, 7.42, 8.67], [7.87, 6.55, 5.16], [8.7, 3.48, 9.42]], "O": [[10.05, 0.2, 0.97], [9.31, 0.79, 9.32], [7.57, 1.68, 0.56], [6.63, 6.53, 2.6], [9.02, 2.43, 6.68], [1.31, 10.14, 9.11], [2.77, 4.51, 10.13], [2.48, 6.91, 3.93], [1.47, 4.12, 2.56], [8.44, 6.25, 0.14], [1.36, 9.14, 6.13], [0.11, 5.57, 9.89], [10.46, 7.44, 4.91], [5.91, 6.66, 10.4], [7.56, 3.15, 4.46], [5.71, 8.74, 4.37], [1.72, 7.0, 0.8], [3.72, 1.51, 4.9], [0.0, 8.45, 10.56], [6.24, 8.37, 7.66], [3.27, 2.79, 1.13], [4.14, 5.82, 1.71], [3.87, 8.2, 6.16], [3.32, 9.54, 3.79], [2.96, 1.78, 9.06], [4.85, 6.35, 4.46], [2.91, 9.94, 0.98], [0.77, 2.57, 10.67], [4.25, 8.76, 9.95], [4.62, 3.93, 3.76], [10.26, 4.43, 4.87], [0.79, 8.98, 2.75], [8.2, 9.06, 10.22]], "Zr": [[9.83, 2.1, 0.26], [10.0, 9.69, 9.23], [8.42, 0.89, 5.21], [7.73, 2.7, 2.47], [7.89, 4.31, 6.21], [2.48, 5.21, 1.16], [6.35, 10.55, 3.12], [7.18, 7.83, 0.95], [5.08, 1.56, 8.46], [2.13, 8.58, 10.27], [0.56, 2.88, 6.23], [7.2, 0.04, 10.29], [4.91, 7.16, 8.71], [5.49, 2.33, 4.87], [8.04, 7.19, 7.24], [5.39, 9.8, 6.45], [10.32, 6.72, 0.55], [2.27, 0.1, 5.3], [7.07, 4.74, 10.23], [2.04, 5.37, 8.38], [2.73, 2.55, 3.31], [5.27, 2.4, 0.74], [9.75, 10.12, 2.74], [3.19, 5.27, 5.39]]}}, "density": {"method": "The volume that VASP's r²SCAN+rVV10 gave after the learned potential's quench.", "known_error": "It was 4% from the measured density (root mean square) in 45 oxide glasses and dense films.", "g_per_cm3": 4.59}, "thermal_conductivity": {"method": "Calculated by the harmonic theory of Allen and Feldman, in r²SCAN+rVV10 without spin, by our plane-wave PAW DFT code. That relaxed the cell's atoms again at its volume, to 0.003 eV/Å, and found its force constants by perturbation theory, at 500 eV and Γ. They were interpolated to 4×4×4 wavevectors, with the long-ranged forces of the Born charges. A mode's diffusivity sums its couplings to the others by the heat flux, and we gave that sum's delta function a Gaussian's standard deviation of 1.3 meV, which is four spacings of the lower half of the modes. The modes have Bose–Einstein statistics, and the structure is frozen at every temperature. Anharmonicity, the long free paths of sound waves, any electrons' heat and a film's interfaces are left out.", "known_error": "It usually reads low, and it failed its check on films. For about 55 bulk oxide glasses at room temperature, it gave a median 0.8 of the measured value, and 0.65 to 1.1 for eight in ten. About a quarter of those were measured as diffusivities, which we multiplied by our own heat capacities. For 19 oxide and nitride films the median was 0.8 too, but that range was 0.5 to 1.6, and it predicted the changes between one laboratory's films no better than assuming none. In–Zn and In–Ga–Zn oxides read 0.45 to 0.75, and no oxide of Hf or Zr could be checked. Other temperatures are nearly unchecked, and the cold values can be much lower still, as Si₃N₄'s was at 100 K.", "at_300_k_w_per_m_k": 0.949, "along_x_y_and_z_at_300_k_w_per_m_k": [0.995, 0.956, 0.895], "by_temperature_w_per_m_k": {"100 K": 0.443, "150 K": 0.634, "200 K": 0.773, "250 K": 0.875, "300 K": 0.949, "400 K": 1.04, "500 K": 1.1, "600 K": 1.13}}, "dielectric_response": {"method": "Perturbation theory in r²SCAN+rVV10 by our DFT code, on a shifted 2×2×2 mesh, with the ions' part from the harmonic modes at Γ. One soft mode can dominate that part in a cell.", "known_error": "These weren't themselves checked against measurements. In 356 oxide cells both constants were a median 2% above those of a method in VASP, whose static constant erred by about 25% against measured oxides. That one was 1.6 to 1.8 times too high for five of nine films with much La or Zr, and only 0.4 to 0.6 of the four highest measured constants, those of Nb₂O₅, SrTa₂O₆, LaLuO₃ and a bismuth borate.", "electronic_dielectric_constant": 5.05, "static_dielectric_constant": 18.6, "mean_born_charges_e": {"Al": 2.94, "N": -2.95, "O": -2.49, "Zr": 4.66}}, "notes_on_the_results": {"remarks": ["1 of the 6 melts showed Bragg peaks at first, and ended amorphous only when cooled again, faster."]}, "run_times": ["r²SCAN+rVV10 relaxation, perturbation theory with a field and Allen–Feldman sums in our DFT code (99 atoms): 549 s on 16 vCPUs (AMD EPYC)."]}